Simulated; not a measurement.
{"formula": "Cs2NaLuF6", "space_group": "Fm-3m", "property": "electric field gradients and quadrupole couplings", "method": {"name": "r²SCAN", "program": "dft", "known_error": "In our tests on 74 crystals, 83 quadrupole couplings of various elements lay typically 10% from the measured ones, and within 25% four times in five, though small ones can be far off."}, "notes": ["The gradients are for atoms at rest. Vzz is the tensor's principal value of largest size.", "Spin–orbit coupling is left out, which can move the gradients at and beside Lu. In our tests it moved some heavy elements' by next to nothing, and Bi's in Bi₂Se₃ by over half.", "The remaining notes are on the crystal's structure and ground state.", "r²SCAN puts Lu's filled 4f levels above fluorine's 2p band, so a fluoride's gap can be too narrow in r²SCAN. In our tests two Lu fluorides' gaps lay 1.2 to 1.3 eV under those with Y in place of Lu, against 0.2 to 0.3 in HSE06.", "The gap of a halide in r²SCAN is typically 25 to 35% too narrow, by our tests."], "structure": {"cell": {"a": 8.966}, "sites": [["Cs", "8c", 0.25, 0.25, 0.25], ["Na", "4a", 0, 0, 0], ["Lu", "4b", 0.5, 0.5, 0.5], ["F", "24e", 0.2615, 0, 0]], "relaxed_in": "r²SCAN", "starting_structure": "a calculated one from the Alexandria database"}, "values": {"sites": {"Cs": {"Vzz_1e21_V_per_m2": 0.0}, "Na": {"Vzz_1e21_V_per_m2": 0.0}, "Lu": {"Vzz_1e21_V_per_m2": 0.0}, "F": {"Vzz_1e21_V_per_m2": 1.92, "asymmetry": 0.0, "Vzz_axis": "along ⟨100⟩ (along its bonds to Lu and Na)"}}}, "ground_state": {"method": "r²SCAN", "program": "dft", "energy_above_hull_meV_per_atom": 0, "magnetic_order": "none"}, "notes_on_the_results": {"notes": ["Among the atoms of F, Vzz lies along 3 different directions.", "By Löwdin's projections, F's p orbital along the axis of Vzz holds 1.87 electrons, and the two across it 1.88 each on average. These counts move charge from anions to cations, so they compare only between sites with like neighbours, and to about 0.03 electron. In our tests an imbalance of under 0.2 electron followed the gradient poorly."]}, "run_times": {"this_property": ["r²SCAN single point with electric field gradients (10 atoms, 6×6×6 k-mesh): 9 s on 4 vCPUs (Intel Xeon).", "r²SCAN single point (10 atoms, 6×6×6 k-mesh): 14 s on 4 vCPUs (Intel Xeon).", "Together these used 92 vCPU-seconds."]}}